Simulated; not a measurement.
{"formula": "TbAl3", "space_group": "R-3m", "property": "relaxed structure and formation energy", "method": {"name": "r²SCAN", "program": "our DFT code", "known_error": "On compounds of trivalent lanthanides with 4f in the core in our tests, it missed measured volumes by 1.5% and five formation enthalpies by 0.1 eV per atom on average. Its competing phases and elements may have used one too. Put on one zero, their energies agreed within 0.13 meV per atom in nine of ten, but about one magnetic run in fifty ended in another state."}, "notes": ["A learned potential took the relaxation's first steps, and DFT finished it. No distortion of lower symmetry was looked for, except any that an order of spins or orbitals brings, so the crystal may be unstable against one.", "The hull is built from a list of measured and predicted phases of these elements, in the same method. Most of those were relaxed by a learned potential and then loosely by DFT, which in a few left the potential's cell as it was.", "The states at the Fermi level are averaged over about 0.1 eV.", "A label such as Tb1 counts that element's sites, in the structure's order.", "The formation energy is relative to hcp Tb (taken without spin, though weak 5d moments would lower it by about 20 meV per atom) and fcc Al.", "The relaxed crystal is itself among the listed phases, one from the Materials Project.", "Tb is calculated as trivalent, with its 4f electrons held in the core, so their moment and levels are left out. Its PAW file is pslibrary's, regenerated with an added f projector that was set by agreement with VASP.", "Holding 4f in the core leaves false steps in formation energy from one lanthanide to the next. The energy above the hull mostly cancels these steps. A frozen 4f shell overstates the lanthanides' contraction. In our r²SCAN tests against measured cells, insulators' volumes were typically 2% too large with Pr or Nd and 1 to 2% too small with Dy to Tm, against 0.5% too large with Y, La or Lu."], "caution": "Some of these results are doubtful; see the notes after them.", "structure": {"cell": {"a": 6.101, "c": 35.823}, "sites": [["Tb", "3a", 0, 0, 0], ["Tb", "6c", 0, 0, 0.1307], ["Tb", "6c", 0, 0, 0.4001], ["Al", "9e", 0.5, 0, 0], ["Al", "18h", 0.1481, 0.8519, 0.7328], ["Al", "18h", 0.1632, 0.8368, 0.1997]], "relaxed_in": "r²SCAN", "before_relaxation": {"source": "a calculated one from the Materials Project", "space_group": "R-3m", "cell": {"a": 6.097, "c": 35.81}, "sites": [["Tb", "3a", 0, 0, 0], ["Tb", "6c", 0, 0, 0.1307], ["Tb", "6c", 0, 0, 0.4001], ["Al", "9e", 0.5, 0, 0], ["Al", "18h", 0.1481, 0.8519, 0.7328], ["Al", "18h", 0.1635, 0.8365, 0.1997]]}}, "values": {"formation_energy_eV_per_atom": -0.47, "energy_above_hull_meV_per_atom": 15, "band_gap_eV": 0.0, "states_at_fermi_level_per_eV_per_atom": 0.27, "unenhanced_sommerfeld_coefficient_mJ_per_K2_per_mol_of_atoms": 0.63, "density_g_per_cm3": 5.17, "volume_Å3_per_atom": 19.25, "magnetic_order_without_4f_moments": "none", "dimensions_of_bonding": 3, "is_polar": false, "nearest_neighbours_Å": {"Al–Al": 2.71, "Tb–Al": 2.97}, "neighbours": {"Tb1": "12 Al (6 at 3.05 and 6 at 3.07 Å) [cuboctahedron]", "Tb2": "12 Al (3 at 3.01, 3 at 3.03 and 6 at 3.05 Å) [cuboctahedron]", "Tb3": "12 Al (3 at 2.97, 3 at 2.99 and 6 at 3.06 Å) [anticuboctahedron]", "Al1": "8 Al (4 at 2.90 and 4 at 3.05 Å) and 4 Tb (2 at 2.97 and 2 at 3.05 Å) [cuboctahedron]", "Al2": "6 Al (2 at 2.71, 2 at 2.90 and 2 at 2.93 Å) and 4 Tb (1 at 3.03, 2 at 3.06 and 1 at 3.07 Å)", "Al3": "8 Al at 2.93 to 3.11 Å and 4 Tb (1 at 2.99, 1 at 3.01 and 2 at 3.05 Å) [cuboctahedron]"}, "lowest_mixture_of_other_formulas": [{"formula": "TbAl4", "space_group": "Imma", "share_of_atoms": 0.625, "formation_energy_eV_per_atom": -0.375, "structure_is_from": "the Materials Project"}, {"formula": "TbAl2", "space_group": "Fd-3m", "share_of_atoms": 0.375, "formation_energy_eV_per_atom": -0.593, "structure_is_from": "the Materials Project"}], "energy_above_that_mixture_meV_per_atom": -13}, "measured": ["Measured on TbAl3 (hexagonal): density 5.124 g/cm³ (X-ray density)."], "notes_on_the_results": {"notes": ["The crystal lies 15 meV per atom above another structure of this formula, one from the Materials Project in space group P6_3/mmc. That structure has a formation energy of −0.485 eV per atom and 19.6 Å³ per atom, and is listed with 8 atoms in its primitive cell. On its own mesh of k-points, that structure's gap is zero in r²SCAN.", "No moments survive from a start with parallel spins.", "Its electrons could fill whole bands, but these overlap the next by at least 1.33 eV."]}, "run_times": {"relaxation_and_ground_state": ["The learned potential PET-OMat, first guess at the structure, which DFT may not use (20 atoms): 8 s on 4 vCPUs (Intel Xeon).", "Our DFT code, r²SCAN single point, 2 runs (20 atoms): 10 s (100 k-points, light settings) and 17 s (32 k-points, spin-polarised) on 4 vCPUs (AMD EPYC).", "Our DFT code, r²SCAN single point, 2 runs (20 atoms): 7 s (100 k-points, spin-polarised, light settings) and 10 s (256 k-points) on 16 vCPUs (AMD EPYC).", "Our DFT code, r²SCAN relaxation (20 atoms, 108 k-points, 4 steps): 14 s on 16 vCPUs (AMD EPYC).", "Our DFT code, r²SCAN single point with band energies (20 atoms, 196 k-points, bands at 80 k-points): 16 s on 16 vCPUs (AMD EPYC).", "Together these used 15 vCPU-minutes."]}}